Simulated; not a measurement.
{"formula": "Sb2Te2Se", "space_group": "R-3m", "property": "shifts of the vibrations at Γ with pressure", "method": {"name": "harmonic modes at Γ, from force constants by displacements in r²SCAN+rVV10, in cells with 1% less and more volume, with the shape and atoms relaxed", "program": "The DFT code, with our own scripts for the modes and their slopes", "known_error": "In our tests on 14 insulators without moments, half of 62 measured slopes, all under 10 cm⁻¹ per GPa, were met within 0.4, and nine in ten within 1.1."}, "notes": ["A Grüneisen parameter is −d ln ν/d ln V, and a slope is that times the frequency over the bulk modulus, both at zero pressure and 0 K.", "Under 50 cm⁻¹ neither a Grüneisen parameter nor a slope counts as a value, since a small error in the forces can change them much.", "In our tests, two codes' Grüneisen parameters differed by up to 0.15 for lines above 170 cm⁻¹, and mostly by up to 0.4 for those from 90 to 150, and none under 90 was compared. For a line near 90 cm⁻¹ that pressure softens fast, they were −5.9 and −4.4.", "Polar modes are taken at their transverse frequencies.", "The values leave out spin–orbit coupling.", "The remaining notes are on the crystal's structure and ground state.", "The ground state's two gaps alone don't show whether spin–orbit coupling has inverted the bands.", "Without spin–orbit coupling, a narrow gap in r²SCAN+rVV10 of a compound of Sb, Te, Hg or Tl can be too wide as well as too narrow.", "With spin–orbit coupling a gap in r²SCAN+rVV10 is usually too narrow, unless the bands are inverted, so it needn't be nearer the real one than the gap without."], "caution": "The crystal's structure or ground state is in some doubt; see the notes after the results.", "structure": {"cell": {"a": 4.199, "c": 30.501}, "sites": [["Sb", "6c", 0, 0, 0.3919], ["Te", "6c", 0, 0, 0.218], ["Se", "3a", 0, 0, 0]], "relaxed_in": "r²SCAN+rVV10", "starting_structure": "a measured one from the Crystallography Open Database"}, "values": {"highest_mode_slope_cm-1_per_GPa": 2.1, "highest_mode_gruneisen_parameter": 0.33, "least_gruneisen_parameter_of_modes_from_50_cm-1": 0.0, "modes": [{"frequency_cm-1": 44, "symmetry": "Eg", "allowed_in": "Raman", "gruneisen_parameter": null, "slope_cm-1_per_GPa": null, "kinetic_energy_and_motion": "Sb 60%, Te 40%"}, {"frequency_cm-1": 70, "symmetry": "A1g", "allowed_in": "Raman", "gruneisen_parameter": 1.6, "slope_cm-1_per_GPa": 4.0, "kinetic_energy_and_motion": "Te 63%, Sb 37%"}, {"frequency_cm-1": 75, "symmetry": "Eu", "allowed_in": "infrared", "gruneisen_parameter": 1.6, "slope_cm-1_per_GPa": 4.3, "kinetic_energy_and_motion": "Sb 56%, Se 22%, Te 22%; stretches Sb–Te"}, {"frequency_cm-1": 119, "symmetry": "Eg", "allowed_in": "Raman", "gruneisen_parameter": 0.8, "slope_cm-1_per_GPa": 3.4, "kinetic_energy_and_motion": "Te 60%, Sb 40%; stretches Sb–Te"}, {"frequency_cm-1": 122, "symmetry": "Eu", "allowed_in": "infrared", "gruneisen_parameter": 0.5, "slope_cm-1_per_GPa": 2.0, "kinetic_energy_and_motion": "Se 64%, Te 34%"}, {"frequency_cm-1": 135, "symmetry": "A2u", "allowed_in": "infrared", "gruneisen_parameter": 0.2, "slope_cm-1_per_GPa": 1.1, "kinetic_energy_and_motion": "Se 78%, Te 22%"}, {"frequency_cm-1": 167, "symmetry": "A2u", "allowed_in": "infrared", "gruneisen_parameter": 0.0, "slope_cm-1_per_GPa": 0.0, "kinetic_energy_and_motion": "Sb 58%, Te 34%; stretches Sb–Te"}, {"frequency_cm-1": 184, "symmetry": "A1g", "allowed_in": "Raman", "gruneisen_parameter": 0.33, "slope_cm-1_per_GPa": 2.1, "kinetic_energy_and_motion": "Sb 63%, Te 37%; stretches Sb–Te"}], "bulk_modulus_GPa": 28, "percent_change_of_axes_for_1_percent_of_volume": {"a": 0.16, "c": 0.69}}, "measured": ["Measured: bulk modulus 44 GPa (powder, high-pressure X-ray diffraction)."], "ground_state": {"method": "r²SCAN+rVV10", "program": "dft", "energy_above_hull_meV_per_atom": 0, "magnetic_order": "none"}, "notes_on_the_results": {"notes": ["A separate calculation of its harmonic spectrum, by frozen waves, found no imaginary mode at its own wavevectors.", "The remaining notes are on the crystal's structure and ground state.", "Learned potentials relaxed some other structures of this formula and put them higher, and DFT didn't calculate them, so one may still be lower."]}, "run_times": {"this_property": ["r²SCAN+rVV10 relaxation in a fixed cell, 5 runs (5 atoms, 338 k-points): from 6 s (1 step) to 21 s (3 steps) on 16 vCPUs, summing to 63 s.", "r²SCAN+rVV10 finite-difference Γ-point phonons with their ground state, 4 runs (5 atoms): from 69 s (338 k-points) to 5.0 min (1,058 k-points) on 16 vCPUs, summing to 10 min.", "Together these used 3.0 vCPU-hours."]}}